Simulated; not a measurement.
{"formula": "Zr4In3", "space_group": "P6/mmm", "property": "Bader charges", "method": {"name": "r²SCAN, with Bader's analysis of the density", "program": "our DFT code", "known_error": "In our tests on over 100 crystals, our DFT code's and VASP's mean charges of an element differed by 0.01 e in the median, and by about 0.3 e at most, in perchlorates, where our DFT code's match a calculation with all the electrons."}, "notes": ["Sites are numbered by element in the order of the structure's list, and are given only where an element's atoms differ by 0.05 e or more.", "A Bader charge is not an oxidation state: in a salt it's usually smaller, and in an alloy it also counts how the atoms share the space.", "Our own script averages the atoms' charges, and gives any maximum of the density on a bond between two like atoms of a non-metal or metalloid to those atoms.", "Electrons between the atoms, as in an electride, count as an atom's unless the density has a maximum there."], "values": {"mean_charges_e": {"Zr": 0.68, "In": -0.91}, "charges_of_unlike_sites_e": {"Zr1": 0.92, "Zr2": 0.45}, "mean_basin_volumes_Å3": {"Zr": 20.3, "In": 24.6}}, "structure": {"cell": {"a": 5.72, "c": 5.476}, "sites": [["Zr", "2c", "1/3", "2/3", 0], ["Zr", "2e", 0, 0, 0.2349], ["In", "3g", 0.5, 0, 0.5]], "relaxed_in": "r²SCAN", "starting_structure": "a calculated one from the Alexandria database"}, "ground_state": {"method": "r²SCAN", "program": "our DFT code", "energy_above_hull_meV_per_atom": 15, "magnetic_order": "none"}, "run_times": {"this_property": ["Our DFT code, r²SCAN single point with Bader charges (7 atoms, 9×9×9 k-mesh): 17 s on 4 vCPUs (AMD EPYC)."]}}